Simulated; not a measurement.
{"formula": "IrSbS4", "space_group": "C2/m", "property": "Seebeck coefficient against doping and temperature", "of": {"carriers": "electrons"}, "method": {"name": "Boltzmann equation at a constant relaxation time, on HSE06's bands with spin–orbit coupling, as our own script fitted them to its levels and r²SCAN's", "program": "The DFT code and BoltzTraP2 26.3.1", "known_error": "In our only tests with gaps over 1 eV in r²SCAN, on three oxides and TiCoSb, whose gaps reach 2.2 eV, it fell short of all 14 measured coefficients, typically by a third."}, "notes": ["BoltzTraP2 interpolated the bands from 537 k-points that symmetry leaves distinct, and misses further points near the edges by about 2 meV.", "Each mass is that of one parabolic band with as many electrons and the same conductivity or Seebeck coefficient.", "The values without an axis are for grains of all orientations side by side. In so low a symmetry the axes are the conductivity's principal ones, which are found anew at each doping and temperature.", "While one sign of carrier conducts, the coefficient depends on how the relaxation time changes with energy, and not on its length. The second set of values has scattering in proportion to the density of states, which in doped crystals missed measurements by more, nearly always falling short, and sometimes had the wrong sign.", "Doping only moves the Fermi level in the static crystal's bands, which is crude at 10²¹ per cm³. Phonon drag and polarons are left out, and whether the crystal can be so doped or so heated isn't calculated.", "The remaining notes are on the crystal's structure and ground state.", "The gap in r²SCAN+rVV10 is typically 20 to 30% too narrow, by our tests."], "caution": "Some of these results are doubtful; see the notes after them.", "values": {"net_doping_per_cm3": [1e+18, 1e+19, 1e+20, 1e+21], "seebeck_coefficient_microvolt_per_K": {"300 K": [-474, -291, -178, -95], "600 K": [-688, -491, -307, -154], "900 K": [-764, -566, -370, -188]}, "seebeck_coefficient_with_scattering_by_density_of_states_microvolt_per_K": {"300 K": [-359, -170, -10, 1], "600 K": [-516, -318, -132, -22], "900 K": [-610, -412, -220, -73]}, "seebeck_coefficient_by_axis_microvolt_per_K": {"best conducting": {"300 K": [-464, -280, -163, -95], "600 K": [-682, -486, -304, -161], "900 K": [-769, -571, -377, -199]}, "second": {"300 K": [-487, -306, -198, -97], "600 K": [-700, -503, -317, -150], "900 K": [-764, -566, -369, -181]}, "third": {"300 K": [-488, -304, -181, -89], "600 K": [-676, -480, -293, -133], "900 K": [-743, -545, -349, -166]}}, "conductivity_over_relaxation_time_1e18_per_ohm_m_s": {"300 K": [0.049, 0.47, 3.5, 21], "600 K": [0.025, 0.25, 2.3, 18], "900 K": [0.018, 0.18, 1.8, 15]}, "conductivity_over_relaxation_time_by_axis_1e18_per_ohm_m_s": {"best conducting": {"300 K": [0.082, 0.78, 5.4, 29], "600 K": [0.038, 0.38, 3.5, 26], "900 K": [0.028, 0.28, 2.7, 23]}, "second": {"300 K": [0.044, 0.43, 3.5, 24], "600 K": [0.026, 0.25, 2.4, 20], "900 K": [0.019, 0.19, 1.9, 16]}, "third": {"300 K": [0.021, 0.2, 1.5, 8.8], "600 K": [0.011, 0.11, 0.98, 7.0], "900 K": [0.0072, 0.071, 0.69, 5.6]}}, "undoped_seebeck_coefficient_microvolt_per_K": {"900 K": 62}, "undoped_seebeck_coefficient_with_scattering_by_density_of_states_microvolt_per_K": {"900 K": -507}, "undoped_seebeck_coefficient_by_axis_microvolt_per_K": {"best conducting": {"900 K": 76}, "second": {"900 K": -45}, "third": {"900 K": 232}}, "undoped_conductivity_over_relaxation_time_1e18_per_ohm_m_s": {"900 K": 0.00023}, "undoped_conductivity_over_relaxation_time_by_axis_1e18_per_ohm_m_s": {"best conducting": {"900 K": 0.00035}, "second": {"900 K": 0.00022}, "third": {"900 K": 0.00011}}, "undoped_carriers_of_each_sign_per_cm3": {"900 K": 6100000000000000.0}, "fermi_level_above_the_conduction_band_bottom_eV": {"300 K": [-0.07, 0.0, 0.07, 0.17], "600 K": [-0.25, -0.13, 0.0, 0.14], "900 K": [-0.46, -0.28, -0.1, 0.1]}, "conductivity_mass_in_electron_masses": {"300 K": [0.57, 0.6, 0.81, 1.4], "600 K": [1.1, 1.1, 1.2, 1.6], "900 K": [1.6, 1.6, 1.6, 1.9]}, "seebeck_mass_in_electron_masses": {"300 K": [0.86, 0.95, 1.7, 3.4], "600 K": [2.2, 2.3, 2.5, 3.2], "900 K": [2.7, 2.7, 2.8, 2.9]}, "highest_power_factor_over_relaxation_time_1e10_W_per_m_K2_s": {"300 K": 19, "600 K": 41, "900 K": 54}, "doping_at_that_power_factor_per_cm3": {"300 K": 7e+20, "600 K": 1e+21, "900 K": 1e+21}, "seebeck_coefficient_at_that_power_factor_microvolt_per_K": {"300 K": -108, "600 K": -154, "900 K": -188}, "gap_of_these_bands_eV": 1.78}, "structure": {"cell": {"a": 12.655, "b": 3.603, "c": 6.203, "beta": 117.77}, "sites": [["Ir", "2a", 0, 0, 0], ["Sb", "2d", 0, 0.5, 0.5], ["S", "4i", 0.1238, 0, 0.8083], ["S", "4i", 0.3874, 0, 0.7421]], "relaxed_in": "r²SCAN+rVV10", "starting_structure": "a calculated one from the Alexandria database"}, "ground_state": {"method": "r²SCAN+rVV10", "program": "dft", "energy_above_hull_meV_per_atom": 0, "magnetic_order": "none"}, "notes_on_the_results": {"notes": ["The bands are r²SCAN's, corrected by a fit to HSE06's own levels at 61 k-points. Near the edges the fit misses a point that is left out of it by about 6 meV, on average.", "The bands have a gap of 1.78 eV, against a gap of 1.20 eV in r²SCAN with spin–orbit coupling.", "Within 0.3 eV of their bottom, the conduction bands have minima at the zone-boundary point k = (1, 0, −0.5) (one valley), at a point near k = (0.99, 0.44, 0) (2 valleys, 0.09 eV higher) and at Γ (one valley, 0.25 eV higher). Here k is in the reciprocal axes of the conventional cell. Valleys with a barrier of under 15 meV between them count as one.", "The undoped values hang on the gap, and the coefficient above all on the assumption that electrons and holes have the same relaxation time. At 900 K the two sets disagree even in its sign, so the bands alone don't settle it. At 900 K they hold only for a perfect crystal, since a real one's defects can outnumber so few carriers. At 900 K the coefficient can be tens of μV/K off, since the sums count no state over 18 kT from the Fermi level. At 300 and 600 K the gap is too wide for the sums to give them.", "The highest power factor is sought among the dopings of 10¹⁷ to 10²¹ per cm³ that give the coefficient the carriers' own sign, and leave the Fermi level within 0.5 eV of the gap. At 600 and 900 K it is still rising at one of those limits."]}, "run_times": {"this_property": ["r²SCAN single point, 2 runs (6 atoms): 6 s (80 k-points) and 11 s (324 k-points) on 4 vCPUs (AMD EPYC).", "r²SCAN single point with band energies, 3 runs (6 atoms, 80 k-points): from 6 s (bands at 15 k-points) to 12 s (bands at 159 k-points) on 4 vCPUs (AMD EPYC), summing to 25 s.", "r²SCAN+SOC single point with band energies, 8 runs (6 atoms, 80 k-points): from 6 s (bands at 25 k-points) to 18 s (bands at 132 k-points) on 16 vCPUs (Intel Xeon), summing to 1.8 min.", "Gaussian-process model of a hybrid's correction to the bands, 3 runs: 1 to 2 s each on 4 vCPUs (AMD EPYC), summing to 5 s.", "HSE06+SOC single point with band energies, 2 runs (6 atoms, 72 k-points, light settings): 70 s (bands at 16 k-points) and 77 s (bands at 20 k-points) on 16 vCPUs (Intel Xeon).", "BoltzTraP2, band interpolation and Boltzmann transport (6 atoms, 6 bands, 537 irreducible k-points): 7 s on 4 vCPUs (AMD EPYC).", "BoltzTraP2, band interpolation and search for valleys (6 atoms, 6 bands, 537 irreducible k-points): 5 s on 4 vCPUs (AMD EPYC).", "Together these used 72 vCPU-minutes."]}}